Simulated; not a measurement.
{"formula": "CuAlS2", "space_group": "I-42d", "property": "Pockels effect", "method": {"name": "r²SCAN perturbation theory for χ⁽²⁾, the Raman tensors, the Born charges and the vibrations at Γ, in a clamped cell at 0 K and at low optical frequency", "program": "The DFT code for the response and the vibrations, and 0.2.0 for the crystal's structure, with our own scripts for combining those by Veithen, Gonze and Ghosez's formula", "known_error": "In our tests on ten bulk crystals with gaps over 1.5 eV in r²SCAN, a main entry was typically 16% from the measured one and 0.6 to 1.3 times it, but three or four times off against films of AlN and GaN, and other entries were rougher."}, "notes": ["r is in Voigt's notation, with x, y and z along a, b and c. Symmetry gives the entries that aren't listed, and all change sign in the inverted crystal.", "Each largest value is over all polarisations of the light and directions of the field. The field's sense, which isn't given, is the one that makes r positive, and its parts' signs follow that.", "A field E changes the refractive index n by −n³rE/2.", "Where copper's 3d shell is filled, it lies too high in r²SCAN, which tends to make the gap far too narrow, so the electrons' response may be several times too large.", "The remaining notes are on the crystal's structure and ground state.", "r²SCAN puts Cu's and Ag's filled d levels too high, so such a compound's gap is typically 0.6 to 1.1 eV too narrow, and can close."], "values": {"largest_r_pm_per_V": 0.16, "largest_n3r_pm_per_V": 2.34, "largest_n3r_over_the_permittivity_along_the_field_pm_per_V": 0.3, "of_the_largest_r": {"light_polarised": "at θ = 46° from z and φ = 45° from x", "field": "at θ = 78° from z and φ = 45° from x", "electrons_part_pm_per_V": -0.6, "ions_part_pm_per_V": 0.76, "clamped_permittivity_along_the_field": 7.87, "vibrations_that_give_most": [{"frequency_cm-1": 268, "part_pm_per_V": 0.34, "kinetic_energy": "83% on S and 15% on Cu"}, {"frequency_cm-1": 215, "part_pm_per_V": 0.13, "kinetic_energy": "48% on S, 36% on Al and 16% on Cu"}, {"frequency_cm-1": 271, "part_pm_per_V": 0.09, "kinetic_energy": "79% on S and 12% on Cu"}]}, "r_pm_per_V": {"r41": -0.16, "r63": -0.06}, "electrons_parts_pm_per_V": {"r41": 0.55, "r63": 0.55}, "ions_parts_pm_per_V": {"r41": -0.71, "r63": -0.61}, "refractive_indices_for_light_polarised": {"across c": 2.461, "along c": 2.439}}, "measured": ["Measured: refractive index 2.4 (chalcopyrite)."], "structure": {"cell": {"a": 5.294, "c": 10.478}, "sites": [["Cu", "4a", 0, 0, 0], ["Al", "4b", 0, 0, 0.5], ["S", "8d", 0.2568, 0.25, 0.125]], "relaxed_in": "r²SCAN", "starting_structure": "a measured one from the Crystallography Open Database"}, "ground_state": {"method": "r²SCAN", "program": "dft", "energy_above_hull_meV_per_atom": 0, "magnetic_order": "none"}, "notes_on_the_results": {"notes": ["The electrons' response keeps r²SCAN's own gap, which is about 2.3 eV on its k-mesh, though a mesh can miss the band edges. The cell is clamped, as above its acoustic resonances, so the part that a piezoelectric strain adds is left out.", "The product n³r is largest for about the same light and field as r.", "The ratio of n³r to the clamped permittivity along the field is largest for about the same light and field as r.", "The largest r is a small remainder of larger parts that nearly cancel, so in proportion it's less sure than usual, and may depend much on the structure.", "The structure was relaxed with older ones."]}, "run_times": {"this_property": ["r²SCAN DFPT Γ-point phonons, permittivity and Born charges with their ground state (8 atoms, 5×5×5 k-mesh, further k-points of its own for the field's response): 23 s on 16 vCPUs (Intel Xeon).", "r²SCAN DFPT Raman tensors and χ⁽²⁾ with their ground state (8 atoms, 5×5×5 k-mesh, further k-points of its own for the field's response): 1.9 min on 16 vCPUs (Intel Xeon).", "Together these used 37 vCPU-minutes."]}}